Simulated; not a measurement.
{"title": "On Cu(111) with an adatom, one Cu atom takes 1 CH₃COO", "sort": "ligands on a metal's adatom", "process": "A model of a step in thermal atomic layer etching. Materials and reagents are varied systematically, so this pair needn't be a known or workable etch.", "surface": "Cu(111) with an adatom. The reacting atom is the added Cu. It starts with 3 Cu as neighbours.", "notation": "Each energy is that of its equation's right side less the left, so it's negative where energy is released. What isn't in square brackets is a gas.", "series": [{"series": "On metals with an adatom, a metal atom takes 1 CH₃COO", "what_changes": "the surface", "here": "Cu(111) with an adatom"}, {"series": "On a face-centred cubic metal's (111) face with an adatom, a metal atom takes 1 CH₃COO", "what_changes": "the metal", "here": "Cu"}, {"series": "On Cu(111) with an adatom, one Cu atom takes 1 of an anionic ligand", "what_changes": "the ligand", "here": "CH₃COO"}, {"series": "On Cu(111) with an adatom, one Cu atom takes one CH₃COO after another", "what_changes": "their number", "here": 1}], "method": {"slab": "The slab was cut from the crystal at r²SCAN+rVV10's lattice, with 3 atomic layers, of which the lowest is held at the bulk's places. One further atom sits where the crystal would go on. For this record DFT relaxed all but the 25 held atoms of the slab's 76 (Cu₇₆), in a periodic cell of 12.59 by 12.59 Å at 60° (1.37 nm²) that is 25 Å high.", "dft": "Plane-wave PAW DFT in our DFT code, with a cutoff of 570 eV (around which the plane waves fade out), a 3×3 mesh of k-points centred on Γ, Gaussian smearing of 0.1 eV and a dipole correction. Each gas is one molecule in a box, at the same cutoff. Structures were converged on r²SCAN+rVV10's own forces, to 0.03 eV/Å unless a doubt says otherwise, by our optimiser, in which a learned potential only chooses the next point. Each energy is then a single point with a search for lower electronic states, magnetic ones included. The values in rev-vdW-DF2 and RPBE are such single points on r²SCAN+rVV10's structures, and not those methods' own minima or saddles. RPBE has no dispersion term, so can put a state that dispersion binds, as it does a large adsorbed molecule, far too high.", "search": "Each changed surface was searched with the potential PET-MAD-S 1.6, learned from r²SCAN without spin, with D3(BJ) added, in 144 relaxations from random starts, short hot dynamics and ligands placed anew. The lowest forms were then annealed and ranked again by a second learned potential, for further starts. Only forms in which every ligand is whole and bonded to the reacting atom, and no other metal atom has moved by over 1.6 Å, were counted. Each ligand also had to be no more than 0.3 Å further from the adatom than from the terrace. Molecules' shapes and spins were searched with the learned potential OrbMol-v2. DFT relaxed the lowest one or few of each, and its own lowest is given. A lower form may exist.", "crystal": "The bulk crystal is Cu in the space group Fm-3m, relaxed in r²SCAN+rVV10, with a 22×22×22 mesh of k-points."}, "known_errors": ["This sort of step hasn't been checked against measurements on surfaces.", "A search with twice the effort and another seed led DFT to a form of one of the changed surfaces over 0.1 eV lower in 11 of 46 repeated cases (by up to 1.33 eV). Those repeats were made without any deeper search. On halides, slabs with 1.5 to 2.1 times the atoms changed 12 cases' energies by 0.076 eV on average (2.1% of their mean size), and by at most 0.22. VASP, on the same structures and where it found the same total moments, changed 26 cases' energies by 0.035 eV on average (1.3% of their mean size), and by at most 0.18. A finer k-mesh changed 24 cases' energies by 0.007 eV on average (0.2% of their mean size), and by at most 0.08.", "Molecules and crystals passed our check of the changes between like cases, against measured or tabulated enthalpies, which include the vibrations that these energies lack. r²SCAN+rVV10's mean errors, with their shares of the enthalpies' mean size, were 0.17 eV (5%) for 19 sublimations of halides, 0.10 eV (9%) for 13 gaseous dimers and adducts, 0.31 eV (33%) for 9 gas reactions that each exchange two to four F for Cl (half of it from InF₃ alone) and 0.33 eV (35%) for 4 reactions that form gaseous acetylacetonates. In the first two groups its values mostly lie above the enthalpies. On r²SCAN+rVV10's structures the four shares were 4, 8, 50 and 52% in HSE06-D3(BJ); 11, 10, 39 and 46% in rev-vdW-DF2; 43, 42, 41 and 53% in RPBE; 4, 5, 35 and 24% in ωB97M-V.", "Energies are electronic ones, extrapolated to no smearing, with no zero-point, thermal or entropy terms and no spin–orbit coupling. They hold for this slab and coverage, and the slab's size wasn't varied for this case.", "These are differences between minima. No barrier was calculated, nor any decomposition of the ligands, and each gas is the one written molecule, though some would condense or form larger ones."], "values": [{"quantity": "energy to take up the last ligand from its acid", "definition": "[the starting surface] + CH₃COOH → [the surface with 1 CH₃COO on its Cu atom] + 0.5 H₂", "eV": {"r²SCAN+rVV10": -1.21, "rev-vdW-DF2": -0.88, "RPBE": -0.25}, "agreement": "The 2 methods with dispersion agree on the sign, and span 0.33 eV, or 27% of r²SCAN+rVV10's value. RPBE, without dispersion, has the same sign as r²SCAN+rVV10."}, {"quantity": "energy for the atom to leave with its ligands", "definition": "[the surface with 1 CH₃COO on its Cu atom] → [the surface without its Cu atom] + Cu(CH₃COO)", "eV": {"r²SCAN+rVV10": 3.44, "rev-vdW-DF2": 2.87, "RPBE": 1.96}, "agreement": "The 2 methods with dispersion agree on the sign, and span 0.57 eV, or 17% of r²SCAN+rVV10's value. RPBE, without dispersion, has the same sign as r²SCAN+rVV10."}, {"quantity": "energy of the whole removal from this site", "definition": "[the starting surface] + CH₃COOH → [the surface without its Cu atom] + Cu(CH₃COO) + 0.5 H₂", "eV": {"r²SCAN+rVV10": 2.24, "rev-vdW-DF2": 1.99, "RPBE": 1.71}, "agreement": "The 2 methods with dispersion agree on the sign, and span 0.25 eV, or 11% of r²SCAN+rVV10's value. RPBE, without dispersion, has the same sign as r²SCAN+rVV10."}, {"quantity": "energy of the whole removal from the bulk crystal", "definition": "[one Cu atom's share of the bulk crystal] + CH₃COOH → Cu(CH₃COO) + 0.5 H₂", "eV": {"r²SCAN+rVV10": 3.2, "rev-vdW-DF2": 2.81, "RPBE": 2.42}, "agreement": "The 2 methods with dispersion agree on the sign, and span 0.39 eV, or 12% of r²SCAN+rVV10's value. RPBE, without dispersion, has the same sign as r²SCAN+rVV10."}], "states": {"about": "All of these are r²SCAN+rVV10's, unless a key names another method. An atom's number is its place in the cell, and a bonded neighbour is any atom within about 1.3 times the sum of the covalent radii. Where a molecule has no bound empty level, its LUMO is a state of its box. A d band's centre is taken from 10 eV below the Fermi level to 5 eV above. The dipole is the whole cell's, and is positive where its positive end is on top. Numbers differ from state to state. Positions are those of the reacting atom, its ligands and their bonded neighbours, or of the atoms around a vacancy, with the vacuum along +z.", "each": [{"state": "the starting surface", "formula": "Cu₇₆", "bonded_neighbours_Å": {"Cu76": "Cu64 2.35, Cu68 2.35, Cu63 2.36"}, "bonds_that_tie_it_to_the_surface_Å": {"Cu76": [2.35, 2.35, 2.36]}, "bader_charges_e": {"Cu76": 0.03}, "work_function_eV": 4.63, "d_band_centres_from_the_fermi_level_eV": {"Cu76": -1.97}, "dipole_e_Å": 0.21, "positions_Å": "Cu63 7.53 4.35 10.07; Cu64 10.09 4.35 10.07; Cu68 8.81 6.57 10.07; Cu76 8.82 5.09 11.90"}, {"state": "the surface with 1 CH₃COO on its Cu atom", "formula": "Cu₇₆C₂H₃O₂", "other_starts_relaxed_by_dft_lie_higher_by_eV": [0.0, 0.05, 0.05], "bonded_neighbours_Å": {"Cu76": "O77 1.88, Cu68 2.36, Cu64 2.36, Cu63 2.38"}, "bonds_that_tie_it_to_the_surface_Å": {"Cu76": [2.36, 2.36, 2.38]}, "ligands'_bonds_to_metal_atoms_Å": ["CH₃COO: O77–Cu76 1.88, O80–Cu69 1.97"], "rise_from_its_starting_place_Å": -0.01, "bader_charges_e": {"Cu76": 0.35, "O77": -1.23, "O80": -1.26, "sum over the ligands": -0.67}, "work_function_eV": 4.52, "d_band_centres_from_the_fermi_level_eV": {"Cu76": -2.1}, "dipole_e_Å": 0.25, "positions_Å": "Cu63 7.54 4.35 10.08; Cu64 10.08 4.31 10.03; Cu68 8.78 6.57 10.02; Cu69 11.30 6.52 10.22; Cu76 8.88 5.13 11.89; O77 9.92 5.76 13.32; C78 11.01 6.40 13.23; C79 11.68 6.80 14.51; O80 11.60 6.72 12.16; H81 12.01 7.83 14.45; H82 11.02 6.65 15.36; H83 12.57 6.18 14.64"}, {"state": "CH₃COOH", "formula": "C₂H₄O₂", "bonded_neighbours_Å": {"H1": "O2 0.97"}, "bader_charges_e": {"H1": 0.59, "O5": -1.23}}, {"state": "H₂", "formula": "H₂", "bonded_neighbours_Å": {"H1": "H2 0.74"}, "bader_charges_e": {"H1": 0.0, "H2": 0.0}}, {"state": "the surface without its Cu atom", "formula": "Cu₇₅", "work_function_eV": 4.79, "dipole_e_Å": 0.0}, {"state": "Cu(CH₃COO)", "formula": "CuC₂H₃O₂", "bonded_neighbours_Å": {"Cu1": "O5 2.01, O2 2.03, C3 2.32"}, "bader_charges_e": {"Cu1": 0.65, "O2": -1.22, "O5": -1.21}, "homo_lumo_gap_eV": {"r²SCAN+rVV10": 1.51}, "positions_Å": "Cu1 7.30 8.91 6.39; O2 8.61 9.08 7.94; C3 7.84 8.29 8.56; C4 8.15 7.92 9.98; O5 6.78 7.84 8.02; H6 9.22 7.96 10.16; H7 7.66 8.64 10.64; H8 7.75 6.93 10.21"}]}, "run_times": ["r²SCAN+rVV10 relaxation in our DFT code, with the learned potential PET-MAD choosing the steps, 6 runs (75 to 83 atoms): 190 to 471 s each on 16 vCPUs (AMD EPYC, Intel Xeon).", "r²SCAN+rVV10 single point in our DFT code, with a search for lower electronic states, 6 runs (75 to 83 atoms): 907 to 1,793 s each on 16 vCPUs (AMD EPYC, Intel Xeon).", "rev-vdW-DF2 single point in our DFT code, with a search for lower electronic states, 3 runs (75 to 83 atoms): 453 to 1,422 s each on 16 vCPUs (AMD EPYC, Intel Xeon).", "RPBE single point in our DFT code, with a search for lower electronic states, 3 runs (75 to 83 atoms): 317 to 598 s each on 16 vCPUs (AMD EPYC, Intel Xeon).", "search for low forms with the learned potential PET-MAD and D3(BJ), 2 runs (75 to 83 atoms): 956 to 1,631 s each on 16 vCPUs (AMD EPYC, Intel Xeon).", "anneals by molecular dynamics, and relaxations with a learned potential, and not DFT, 2 runs (75 to 83 atoms): 85 to 102 s each on one shared H100.", "search for a molecule's low forms with the learned potential OrbMol-v2, 3 runs (2 to 8 atoms): 14 to 20 s each on 8 vCPUs (AMD EPYC, Intel Xeon).", "r²SCAN+rVV10 relaxation of a molecule in our DFT code, with the learned potential OrbMol-v2 choosing the steps, 3 runs (2 to 8 atoms): 10 to 45 s each on 16 vCPUs (AMD EPYC, Intel Xeon).", "r²SCAN+rVV10 single point of a molecule in our DFT code, with a search for lower electronic states, 3 runs (2 to 8 atoms): 37 to 183 s each on 8 vCPUs (AMD EPYC, Intel Xeon).", "rev-vdW-DF2 single point of a molecule in our DFT code, with a search for lower electronic states, 3 runs (2 to 8 atoms): 16 to 89 s each on 8 vCPUs (AMD EPYC).", "RPBE single point of a molecule in our DFT code, with a search for lower electronic states, 3 runs (2 to 8 atoms): 8 to 50 s each on 8 vCPUs (AMD EPYC).", "r²SCAN+rVV10 single point of the bulk crystal in our DFT code, with a search for lower electronic states (1 atoms): 5 s on 16 vCPUs (AMD EPYC).", "rev-vdW-DF2 single point of the bulk crystal in our DFT code, with a search for lower electronic states (1 atoms): 6 s on 16 vCPUs (AMD EPYC).", "RPBE single point of the bulk crystal in our DFT code, with a search for lower electronic states (1 atoms): 5 s on 16 vCPUs (AMD EPYC)."]}